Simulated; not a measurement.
{"formula": "ZrAl", "space_group": "Pbcm", "property": "plasma frequency and Fermi velocity", "method": {"name": "r²SCAN", "program": "The DFT code and BoltzTraP2 26.3.1", "known_error": "In our tests on 28 metals, its plasma frequencies missed the measured ones by 13% in the median and were mostly too high, most of all in the magnets Fe and FeSn, at 1.7 and 2.6 times the measured."}, "notes": ["BoltzTraP2 interpolated the bands from 540 irreducible k-points. The sums over the Fermi surface are at 300 K, without spin–orbit coupling. The plasma frequency is Drude's, unscreened. All electrons are taken to have one mean free path λ, which isn't calculated. Correlations that make electrons heavier are left out."], "structure": {"cell": {"a": 9.482, "b": 8.735, "c": 5.691}, "sites": [["Zr", "4c", 0.1145, 0.25, 0], ["Zr", "4d", 0.1898, 0.6357, 0.25], ["Zr", "4d", 0.3823, 0.0288, 0.25], ["Al", "4c", 0.5673, 0.25, 0], ["Al", "4d", 0.0864, 0.9511, 0.25], ["Al", "4d", 0.3543, 0.3709, 0.25]], "relaxed_in": "r²SCAN", "starting_structure": "a calculated one from the Alexandria database"}, "values": {"plasma_frequency_eV": 2.25, "rms_fermi_velocity_1e5_m_per_s": 2.65, "resistivity_times_mean_free_path_1e-16_ohm_m2": 27.4, "lowest_plasma_frequency_eV": 1.81, "highest_plasma_frequency_eV": 2.95, "resistivity_times_mean_free_path_along_best_axis_1e-16_ohm_m2": 16.7, "resistivity_times_mean_free_path_along_worst_axis_1e-16_ohm_m2": 42.0}, "ground_state": {"method": "r²SCAN", "program": "dft", "energy_above_hull_meV_per_atom": 43, "magnetic_order": "none"}, "notes_on_the_results": {"notes": ["The plasma frequency is 2.95 eV along c, 1.82 along b and 1.81 along a, with a root mean square of 2.25. On their own k-mesh, these sums have 0.54 states per eV and atom at the Fermi level.", "The resistivity times λ is 16.7 × 10⁻¹⁶ Ω m² along c, 39.2 along a and 42.0 along b, with a harmonic mean of 27.4.", "The remaining notes are on the crystal's structure and ground state.", "Another structure of this formula, one from the Materials Project in space group Cmcm, lies 20 meV per atom below the crystal."]}, "run_times": {"this_property": ["r²SCAN single point with band energies, 7 runs (24 atoms, 90 k-points): from 15 s (bands at 39 k-points) to 1.9 min (bands at 540 k-points) on 16 vCPUs, summing to 6.9 min.", "BoltzTraP2, band interpolation and Boltzmann transport, 4 runs (24 atoms, 10 bands): from 3 s (39 irreducible k-points) to 5 s (540 irreducible k-points) on 4 vCPUs (AMD EPYC), summing to 16 s.", "Together these used 1.9 vCPU-hours."]}}